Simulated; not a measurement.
{"material": "amorphous Nb₁₂Ba₉Te₇₉ oxide", "family": "optical oxide films and glasses", "design": {"base": "Te", "second": "Ba", "second_percent": 9, "third": "Nb", "third_percent": 12, "fourth": null, "fourth_percent": 0}, "nominal_atomic_percent": {"Ba": 3.03, "Nb": 4.04, "O": 66.33, "Te": 26.6}, "method": "One cell of this glass, which learned potentials quenched from the melt and DFT then relaxed. One cell's values scatter about the glass's. Springs kept the hot anions from pairing. So fast a quench leaves more disorder than a real glass has, and the composition may really crystallise or unmix. VASP then calculated the cells in r²SCAN+rVV10 at one k-point, without spin. A cell counts as relaxed if no force is over 0.15 eV/Å. A learned potential proposes how the ions follow a strain or a field, and directions in which it slides are pinned. That can leave one cell's modulus a fifth too high. The moduli are Voigt's averages, an upper bound. Neighbours are counted within 1.32 times the cation's usual distance to its three nearest anions, and their means are over the cations. The mean bond length averages each kind of bond's median. The formation energy is from the elements' crystals and molecules, whose runs had their own cutoff and k-meshes, with no correction. The electrons' responses are plain r²SCAN's. The spectrum is of independent electrons on a finer mesh, with the empty bands raised by HSE06's shift. Tauc's line is fitted where α is 30,000 to 200,000 per cm, and no gap is given where it ends well below the cells' lowest transitions. The index is at 633 nm, from ε∞ in a finite field, with that spectrum's dispersion.", "check_against_measurements": {"summary": "Against measurements on dense films and bulk glasses of oxides and oxynitrides, this method's mean error, and its root-mean-square error in a change, were: density 1% low and 5% (45 cases); Young's modulus 18% low and 21% (29 cases); index 1% high and 3% (34 cases); dielectric constant κ 3% low and 37% (76 cases); Tauc gap 13% low and 23% (31 cases, and 1 with no value). Over amorphous materials of all sorts, they were 1% high and 2% for 50 bond lengths, and 1% high and 13% for 53 coordination numbers. No formation energy or thermal conductivity was compared.", "properties": {"density": {"bar": "met", "least_change_taken_as_resolved": "12%"}, "Young's modulus": {"bar": "missed, with an error in a change of 21% (23% among films), against a bar of 11% and 64% for predicting no change", "least_change_taken_as_resolved": "26%"}, "refractive index": {"bar": "missed, with an error in a change of 4.1% among films, against a bar of 3.5% and 19% for predicting no change", "least_change_taken_as_resolved": "7%"}, "dielectric constant κ": {"bar": "missed, with an error in a change of 37% (45% among films), against a bar of 15% and 90% for predicting no change", "least_change_taken_as_resolved": "57%"}, "Tauc gap": {"bar": "missed, with an error in a change of 23%, against a bar of 9% and 39% for predicting no change", "least_change_taken_as_resolved": "26%"}, "mean bond length": {"bar": "missed, with an error in a change of 2.7% among films, against a bar of 2% and 22% for predicting no change", "least_change_taken_as_resolved": "4%"}, "mean coordination number": {"bar": "missed, with an error in a change of 13% (15% among films), against a bar of 10% and 69% for predicting no change", "least_change_taken_as_resolved": "17%"}}}, "atoms_in_the_cell": {"Ba": 3, "Nb": 4, "O": 65, "Te": 26}, "density_g_per_cm3": 5.227, "youngs_modulus_gpa": 47.863, "mean_coordination": 4.485, "mean_bond_length_angstrom": 2.093, "formation_energy_ev_per_atom": -1.514, "bulk_modulus_gpa": 30.931, "shear_modulus_gpa": 19.267, "failures": [], "structure_from_the_learned_potential": {"cubic_cell_side_angstrom": 11.599, "positions_angstrom": {"Ba": [[7.642, 11.397, 3.154], [8.624, 7.997, 4.872], [5.289, 1.686, 6.036]], "Nb": [[4.619, 5.684, 8.271], [10.475, 5.046, 6.607], [9.375, 5.159, 11.293], [7.646, 3.441, 8.432]], "O": [[9.606, 3.889, 1.142], [5.531, 7.605, 7.597], [8.618, 8.818, 2.462], [8.923, 8.951, 7.783], [3.106, 1.464, 8.134], [7.907, 4.396, 10.443], [8.766, 5.192, 5.141], [4.959, 6.832, 9.911], [1.423, 1.125, 6.17], [5.984, 1.95, 3.323], [6.999, 10.326, 0.631], [1.762, 4.014, 9.768], [5.908, 2.244, 8.723], [10.618, 3.175, 5.909], [5.566, 0.815, 11.027], [9.663, 6.726, 9.877], [0.781, 3.496, 0.899], [1.682, 9.229, 9.094], [8.454, 6.432, 0.728], [6.367, 4.926, 8.226], [4.221, 5.812, 6.414], [0.32, 8.865, 0.068], [10.398, 1.451, 10.993], [4.09, 8.856, 1.584], [1.504, 11.18, 4.122], [6.318, 10.304, 8.152], [0.315, 5.01, 7.73], [2.729, 6.272, 8.599], [1.656, 8.196, 2.079], [11.223, 10.161, 2.389], [5.027, 11.423, 1.959], [2.018, 6.172, 11.353], [1.706, 5.383, 2.432], [11.084, 5.951, 0.884], [4.461, 11.099, 4.749], [6.158, 3.808, 1.189], [0.059, 5.707, 5.124], [7.805, 10.543, 5.799], [3.327, 3.291, 5.42], [2.358, 10.698, 0.803], [9.925, 6.855, 7.007], [10.711, 0.547, 4.835], [5.917, 4.204, 5.018], [11.448, 8.151, 4.068], [4.79, 4.405, 10.373], [3.906, 3.84, 8.131], [8.662, 10.935, 9.955], [3.487, 9.793, 7.045], [11.536, 1.23, 2.287], [7.261, 8.194, 9.835], [6.032, 9.019, 3.727], [8.505, 2.061, 4.32], [6.327, 7.78, 1.128], [7.664, 2.688, 6.74], [9.349, 11.479, 1.045], [6.917, 6.31, 3.543], [3.534, 8.44, 4.583], [1.17, 7.95, 6.574], [3.949, 3.832, 2.825], [8.555, 1.987, 9.229], [0.266, 2.013, 8.507], [9.135, 4.539, 7.936], [4.322, 5.964, 1.062], [3.148, 1.25, 2.986], [10.804, 4.112, 10.249]], "Te": [[1.597, 9.745, 7.364], [11.278, 4.496, 2.07], [8.109, 10.713, 7.706], [4.824, 9.368, 5.575], [11.25, 11.508, 0.97], [9.401, 1.679, 5.883], [8.49, 0.917, 10.908], [4.252, 2.554, 9.539], [7.514, 4.546, 3.88], [8.085, 8.479, 0.705], [0.357, 2.604, 10.397], [3.226, 10.943, 3.058], [4.771, 2.314, 1.99], [11.305, 8.303, 1.902], [4.064, 4.83, 4.703], [2.306, 8.856, 0.321], [1.268, 7.148, 4.828], [5.2, 10.763, 0.173], [1.741, 2.592, 7.315], [5.133, 7.671, 2.692], [1.161, 5.847, 9.5], [2.694, 4.79, 0.924], [8.519, 7.1, 8.435], [0.745, 1.31, 4.202], [5.922, 5.308, 0.05], [5.503, 8.592, 9.201]]}}, "structure_relaxed_by_dft": {"cubic_cell_side_angstrom": 11.777, "positions_angstrom": {"Ba": [[7.67, 11.452, 3.048], [8.745, 7.872, 4.632], [5.615, 1.731, 5.946]], "Nb": [[4.619, 5.789, 8.087], [10.479, 5.108, 6.371], [9.545, 5.261, 11.284], [7.765, 3.671, 8.495]], "O": [[9.4, 3.931, 1.162], [5.249, 7.707, 8.025], [8.82, 8.892, 2.212], [9.312, 9.051, 8.933], [3.509, 1.631, 8.021], [8.074, 4.52, 10.467], [9.4, 5.414, 4.975], [4.733, 6.436, 10.187], [1.707, 1.212, 6.227], [6.135, 1.993, 3.253], [7.05, 10.473, 0.569], [1.593, 4.623, 10.135], [6.117, 2.376, 8.818], [10.528, 3.144, 6.029], [5.927, 1.043, 11.308], [9.935, 6.621, 9.883], [0.34, 2.987, 1.161], [2.328, 9.12, 8.9], [8.713, 6.587, 0.571], [6.381, 5.028, 8.359], [4.64, 5.8, 6.264], [0.322, 9.56, 0.214], [10.88, 1.312, 10.797], [4.129, 9.088, 1.605], [1.366, 11.646, 3.856], [6.413, 10.084, 9.001], [0.223, 5.027, 7.807], [2.692, 6.258, 8.139], [1.574, 8.776, 2.223], [11.029, 10.376, 2.597], [5.037, 11.681, 1.888], [1.948, 7.212, 0.04], [1.769, 5.923, 2.643], [11.365, 5.608, 0.798], [5.377, 11.151, 4.946], [6.254, 4.139, 1.677], [0.328, 5.772, 5.285], [7.856, 9.153, 6.745], [3.516, 3.357, 5.541], [2.409, 11.185, 1.267], [10.168, 7.075, 7.048], [11.04, 0.529, 5.572], [5.883, 4.31, 4.595], [11.469, 8.07, 3.935], [4.993, 3.855, 11.148], [3.939, 4.037, 8.677], [8.79, 11.346, 10.057], [3.433, 10.147, 6.471], [10.858, 1.251, 3.039], [7.09, 7.712, 10.207], [6.34, 8.993, 3.709], [8.384, 1.005, 5.099], [6.377, 7.887, 1.049], [7.876, 2.859, 6.804], [9.497, 0.16, 0.994], [7.24, 6.237, 3.203], [3.906, 8.578, 4.312], [1.128, 8.261, 6.399], [3.826, 3.855, 2.817], [8.837, 2.229, 9.192], [0.717, 2.14, 8.688], [9.16, 4.848, 7.857], [4.222, 6.01, 1.007], [3.375, 1.393, 3.132], [10.798, 3.966, 10.385]], "Te": [[1.775, 9.864, 7.346], [11.055, 4.221, 2.06], [8.127, 10.38, 8.169], [5.092, 9.421, 5.561], [11.284, 0.225, 1.511], [9.501, 1.534, 6.464], [8.924, 1.216, 10.876], [4.496, 2.523, 9.716], [7.315, 4.408, 3.249], [8.125, 8.505, 0.509], [0.459, 2.775, 10.54], [3.226, 11.283, 2.998], [4.785, 2.381, 2.037], [11.41, 8.641, 1.904], [4.012, 4.833, 4.543], [2.259, 9.243, 0.44], [1.256, 7.28, 4.703], [5.384, 11.144, 0.074], [2.074, 2.69, 7.349], [5.15, 7.884, 2.701], [1.064, 6.102, 9.066], [2.276, 5.552, 0.903], [8.847, 7.204, 8.415], [0.559, 1.433, 4.545], [5.728, 5.517, 11.664], [5.439, 8.427, 9.744]]}}, "run_times": ["melt and quench on the learned potential PET-MAD-S 1.6 (with VASP's single points, to correct its pressure), 6 runs (98 to 101 atoms): 6,973 to 12,409 s each on 4 vCPUs (AMD EPYC).", "r²SCAN+rVV10 relaxation in VASP, 6 runs (98 to 101 atoms): 706 to 3,034 s each on 16 vCPUs (AMD EPYC, Intel Xeon).", "r²SCAN response to a field in VASP, 4 runs (98 to 101 atoms): 1,636 to 2,931 s each on 16 vCPUs (AMD EPYC, Intel Xeon).", "r²SCAN+rVV10 force constants in VASP, 4 runs (98 to 101 atoms): 623 to 1,157 s each on 16 vCPUs (AMD EPYC, Intel Xeon).", "r²SCAN+rVV10 elastic constants in VASP, 6 runs (98 to 101 atoms): 1,103 to 2,515 s each on 16 vCPUs (AMD EPYC, Intel Xeon).", "HSE06 levels in VASP, 4 runs (98 to 101 atoms): 188 to 387 s each on 16 vCPUs (AMD EPYC, Intel Xeon).", "r²SCAN optical spectrum in VASP, 4 runs (98 to 101 atoms): 704 to 1,619 s each on 16 vCPUs (AMD EPYC)."]}